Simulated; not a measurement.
{"formula": "KEu2I5", "space_group": "P2_1/c", "property": "effective masses", "method": {"name": "r²SCAN+rVV10 without spin–orbit coupling or phonons, as the bare bands' conductivity masses, averaged over each edge's carriers at 300 K", "program": "The DFT code and BoltzTraP2 26.3.1", "known_error": "We have no test on magnets or on bands as narrow as its holes', whose masses depend strongly on the functional, and whose real carriers often hop as small polarons."}, "notes": ["A carrier's mass is the harmonic mean over directions.", "The distance to the next band is the least at one k-point, among the states within 0.1 eV of the edge.", "A density-of-states mass is that of one band with both spins which would hold as many carriers.", "Spin–orbit coupling on its heavy atoms can change the masses markedly.", "The moments are held in their order, which a real crystal may have lost at 300 K. Another order, even of nearly the same energy, can halve or double a heavy mass.", "Values are capped at 50 mₑ. A heavier mass is only rough, and the interpolation's noise can make it far too light.", "r²SCAN+rVV10 puts europium's filled 4f states too high, so the holes here may be theirs where a real crystal's aren't.", "The remaining notes are on the crystal's structure and ground state.", "r²SCAN can make the volume of a compound of divalent Eu 5% too small.", "r²SCAN puts europium's filled 4f states too high, so the real gap may be much wider than r²SCAN's.", "With spin–orbit coupling a gap in r²SCAN+rVV10 is usually too narrow, so it needn't be nearer the real one than the gap without.", "r²SCAN+rVV10 can choose the wrong magnetic order, or give one to a crystal that really has none."], "caution": "Some of these results are doubtful; see the notes after them.", "structure": {"cell": {"a": 9.832, "b": 8.87, "c": 14.114, "beta": 89.97}, "sites": [["K", "4e", 0.0055, 0.0461, 0.1709], ["Eu", "4e", 0.2494, 0.5768, 0.0057], ["Eu", "4e", 0.4972, 0.5267, 0.32], ["I", "4e", 0.0407, 0.1744, 0.4119], ["I", "4e", 0.2652, 0.6901, 0.7817], ["I", "4e", 0.2762, 0.1662, 0.6824], ["I", "4e", 0.2783, 0.5401, 0.5019], ["I", "4e", 0.4578, 0.1634, 0.402]], "relaxed_in": "r²SCAN+rVV10", "starting_structure": "a calculated one from the Materials Project"}, "values": {"electron_mass_mₑ": 1.6, "electron_masses_by_direction_mₑ": {"along b": 1.4, "at 12° from the normal to the bc plane": 1.6, "at 12° from c": 2.0}, "electron_density_of_states_mass_mₑ": 0.96, "effective_density_of_conduction_states_at_300_K_per_cm3": 2.4e+19, "conduction_bottom_at": "Γ", "distance_to_the_next_conduction_band_of_its_spin_eV": 0.01, "distance_to_the_conduction_bottom_of_the_other_spin_eV": 0.42, "hole_mass_mₑ": "over 50", "hole_masses_by_direction_mₑ": {"along a": "over 50", "along b": "over 50", "along c": "over 50"}, "hole_density_of_states_mass_mₑ": 33, "effective_density_of_valence_states_at_300_K_per_cm3": 4.8e+21, "valence_top_at": "Γ", "distance_to_the_next_valence_band_of_its_spin_eV": 0.0, "distance_to_the_valence_top_of_the_other_spin_eV": 2.5}, "ground_state": {"method": "r²SCAN+rVV10", "program": "dft", "energy_above_hull_meV_per_atom": 0, "magnetic_order": "ferromagnetic", "kind_of_order_is_decided_in_this_method": false}, "notes_on_the_results": {"notes": ["Holes, whose edge lies at Γ: 240 mₑ along a, 1100 along b and 2000 along c, with a harmonic mean of 540. Their density-of-states mass, that of one band with both spins which would hold as many carriers as all their valleys do, is 33.1 mₑ. At the edge's own wavevector, the next band of its spin lies 0.01 eV lower. Among the states within 0.1 eV of the edge, that vertical distance falls to zero. The other spin's edge lies about 2.50 eV lower.", "The gap of these bands, 1.38 eV, is well under HSE06's, 3.46, so their edges may be other states than the real ones, or have other shapes.", "The remaining notes are on the crystal's structure and ground state.", "The magnetic order is undecided, since the lowest states are too close to rank with confidence.", "The gap depends on the order: in r²SCAN+rVV10 and on the same k-points, another state, with opposed spins and no net moment, has a gap that is 0.06 eV wider.", "The ground state's band edges weren't searched for again with spin–orbit coupling, so its gap with that may be too wide."]}, "run_times": {"this_property": ["r²SCAN+rVV10 single point with band energies, 10 runs (32 atoms, 48 k-points, spin-polarised): from 55 s (bands at 1 k-point) to 22 min (bands at 160 k-points) on 16 vCPUs, summing to 77 min.", "BoltzTraP2, band interpolation and Boltzmann transport (32 atoms, 63 bands, 349 irreducible k-points): 16 s on 4 vCPUs (AMD EPYC).", "Together these used 21 vCPU-hours."]}}